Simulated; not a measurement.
{"formula": "BiTa7O19", "space_group": "P-6c2", "property": "electronic permittivity and Born charges", "method": {"name": "HSE06 perturbation theory, with the ions held, on the structure from r²SCAN", "program": "dft", "known_error": "In our tests of HSE06 on 19 crystals without moments, the electronic permittivity was typically 2% from the measured one, and at worst 35% too low."}, "notes": ["The indices and the reflectance, at normal incidence, hold well below the gap and above the vibrations, and the polarisability is by Clausius and Mossotti's relation. A single permittivity is a mean over directions, and the single index and the reflectance follow from the mean electronic permittivity. The principal indices are listed lowest first, and the birefringence is their spread.", "Tensors have x along a and y in the plane of a and b, and a Born tensor is that of the atom at its site's listed position, with a row for each direction of the field. An element's sites are numbered in the structure's order.", "The structure's stability wasn't tested in HSE06.", "The values leave out spin–orbit coupling.", "The remaining notes are on the crystal's structure and ground state.", "With spin–orbit coupling a gap in r²SCAN is usually too narrow, so it needn't be nearer the real one than the gap without."], "caution": "The crystal's structure or ground state is in some doubt; see the notes after the results.", "values": {"electronic_permittivity": 5.0, "refractive_index": 2.24, "principal_refractive_indices": [2.219, 2.219, 2.273], "birefringence": 0.054, "reflectance_below_the_gap": 0.146, "electronic_polarisability_Å3_per_formula_unit": 45.9, "electronic_permittivity_tensor": [[4.92, 0, 0], [0, 4.92, 0], [0, 0, 5.16]], "born_charges_e": [{"site": "Bi", "mean": 5.0, "tensor": [[4.81, 0, 0], [0, 4.81, 0], [0, 0, 5.38]]}, {"site": "Ta1", "mean": 7.32, "tensor": [[7.0, 0, 0], [0, 7.0, 0], [0, 0, 7.96]]}, {"site": "Ta2", "mean": 7.3, "tensor": [[6.73, 0.21, -0.63], [0.17, 7.41, -0.03], [0.02, -0.41, 7.77]]}, {"site": "O1", "mean": -2.88, "tensor": [[-3.28, 0.13, 0], [-0.13, -3.28, 0], [0, 0, -2.06]]}, {"site": "O2", "mean": -2.86, "tensor": [[-3.58, -0.22, 0], [0.22, -3.58, 0], [0, 0, -1.42]]}, {"site": "O3", "mean": -2.95, "tensor": [[-1.11, -0.07, 0], [-0.02, -1.28, 0], [0, 0, -6.46]]}, {"site": "O4", "mean": -3.11, "tensor": [[-1.23, -0.12, 0.98], [-0.27, -3.6, 0.62], [0.93, 0.71, -4.49]]}, {"site": "O5", "mean": -2.86, "tensor": [[-4.41, 1.34, -0.08], [1.41, -3.05, -0.03], [0.06, -0.13, -1.11]]}]}, "structure": {"cell": {"a": 6.226, "c": 20.055}, "sites": [["Bi", "2a", 0, 0, 0], ["Ta", "2c", "1/3", "2/3", 0], ["Ta", "12l", 0.0265, 0.3341, 0.1564], ["O", "4g", 0, 0, 0.134], ["O", "4h", "1/3", "2/3", 0.1669], ["O", "6k", 0.0436, 0.2921, 0.25], ["O", "12l", 0.099, 0.3832, 0.0571], ["O", "12l", 0.4209, 0.0875, 0.6537]], "relaxed_in": "r²SCAN", "starting_structure": "a measured one from the Crystallography Open Database"}, "ground_state": {"method": "r²SCAN", "program": "dft", "energy_above_hull_meV_per_atom": 0, "magnetic_order": "none"}, "notes_on_the_results": {"notes": ["The remaining notes are on the crystal's structure and ground state.", "The ground state's band edges weren't searched for again with spin–orbit coupling, so its gap with that may be too wide.", "Without spin–orbit coupling, a wide gap in r²SCAN of an oxide of Bi is typically within about 10% of the measured edge of absorption."]}, "run_times": {"this_property": ["HSE06 single point (54 atoms, 9 k-points): 4.3 min on 16 vCPUs (AMD EPYC).", "HSE06 DFPT permittivity and Born charges with their ground state (54 atoms, 9 k-points): 14 min on 16 vCPUs (AMD EPYC).", "Together these used 4.9 vCPU-hours."]}}